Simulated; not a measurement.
{"title": "Dissociative adsorption, on bare Ta(110): W(CO)₆ dissociates at its bond to CO", "sort": "dissociative adsorption", "process": "Steps of this sort occur in chemical vapour and atomic layer deposition. These molecules and this surface are one of many combinations that were calculated for comparison, and need not be a working process.", "equation": "W(CO)₆ → W(CO)₅* + CO*", "notation": "A star marks what is bound to the surface. CO is carbonyl.", "surface": "bare Ta(110)", "molecules": ["W(CO)₆, hexacarbonyltungsten"], "series": [{"series": "on several surfaces: W(CO)₆ dissociates at its bond to CO", "what_changes": "the surface", "here": "bare Ta(110)"}, {"series": "on bare Ta(110): M(CO)₆ dissociates at its bond to CO", "what_changes": "the central atom M", "here": "W"}, {"series": "on bare Ta(110): WL₆ dissociates at its bond to L", "what_changes": "the ligand L", "here": "CO"}, {"series": "on bare Ta(110): W(CO)₆ loses one CO after another, the first as it arrives from the gas", "what_changes": "the number of ligands already lost", "here": 0}], "method": {"slab": "The slab was cut from the bulk crystal, with 4 atomic layers. The lowest 2 are held at the bulk's places. The cell has r²SCAN+rVV10's own lattice constants. For this record DFT relaxed all but the 32 held atoms of the slab's 64 (Ta₆₄), in a periodic cell of 11.41 by 11.41 Å at 109° (1.23 nm²) that is 27.5 Å high.", "dft": "Plane-wave PAW DFT in our DFT code, with a cutoff of 540 eV (around which the plane waves fade out), a 3×3 mesh of k-points shifted from Γ by 0.5 and 0.5 of a step, Gaussian smearing of 0.2 eV and a dipole correction. Each gas is one molecule in a box, at the same cutoff. Structures were converged on r²SCAN+rVV10's own forces, to 0.03 eV/Å unless a doubt says otherwise, by our optimiser, in which a learned potential only chooses the next point. Each energy is then a single point with a search for lower electronic states, magnetic ones included. The values in rev-vdW-DF2 and RPBE are such single points on r²SCAN+rVV10's structures, and not those methods' own minima or saddles. RPBE has no dispersion term, so can put a state that dispersion binds, as it does a large adsorbed molecule, far too high.", "search": "Paths were searched with the potential PET-MAD (PET-MAD-S 1.6, learned from r²SCAN without spin), with D3(BJ) added. From 8 choices of reacting atoms it relaxed 336 poses with the bonds half made, tried to climb from 61 of them to saddles, and drove the bonds from 30 other starts, and found 14 paths, repeats included. The choices were of these sorts: over one Ta atom; with the molecule's W brought to a Ta atom bonded to ten Ta, and its C to a Ta atom bonded to ten Ta; with only the ligand brought to a Ta atom bonded to ten Ta. A second learned potential made 182 further searches for saddles and relaxed 200 poses of the adsorbed gas. 2 of the lowest paths were then tried in DFT. A path, or another reaction altogether, may exist.", "zero_point_terms": "They are harmonic, from the vibrations of 15 atoms at and around the reacting bonds, with all the others held. Each is for r²SCAN+rVV10's own states, and needn't suit a method whose value is between others.", "warnings": "The optimiser's points go through the program's interface for dynamics, which can warn of a trajectory's energy whenever the search jumps to an unrelated structure. A real change of electronic state at a given structure shows against its single point, and is then listed as a doubt."}, "known_errors": ["This sort of step missed our check against measurements. Against 10 barriers from the gas to the dissociation of H₂, CH₄ and NH₃ on elemental metals, derived from experiments, r²SCAN+rVV10 was off by 0.34 eV on average (55% of their mean size), and too low in 9. Of 24 differences over 0.3 eV between those cases, r²SCAN+rVV10 had the right sign in 24, and was off by 0.26 eV (35%) on average. Most of the references are for a rigid face, where ours relaxes. That of H₂ on Ru is on the way in from the gas, where ours is a later saddle. No precursor was checked.", "In 97 random steps of this kind, searched with one potential, a second search with twice the tries found a path more than 0.1 eV lower, or one with no barrier, in 16, where barriers averaged 0.9 eV. Three slower ones hadn't ended, and neither search can find a mechanism that wasn't among its routes.", "On our structures, mostly of non-metals, VASP's single points repeated 133 of r²SCAN+rVV10's barriers to 0.008 eV on average (1% of their mean size), and 159 reaction energies to 0.012 eV (1%). A finer k-mesh moved such values by under 0.01 eV on average (under 1%), and by 0.17 eV at most.", "Energies are electronic ones, extrapolated to no smearing, with no zero-point, thermal or entropy terms and no spin–orbit coupling. They hold for this slab and coverage, and the slab's size wasn't varied for this case."], "reacting_bonds": {"where_the_product's_search_began": "with the molecule's W brought to a Ta atom bonded to ten Ta, and its C to a Ta atom bonded to ten Ta", "bonds_to_break": ["W65–C66"], "pairs_that_the_search_drew_together": ["W65–Ta50", "C66–Ta61"]}, "outcome": "No path for this step was found, so the barrier is unknown. One search ended thus: “The search hadn't ended after 349 DFT calculations.” The surface after the step is the product that the potential put first, relaxed by DFT. The lowest product found is another.", "values": [{"quantity": "barrier", "definition": "No path was found.", "eV": null}, {"quantity": "adsorption energy", "definition": "The energy of the adsorbed complex less that of the reactants apart. It's negative where the gas binds, before it reacts. Places near the reacting sites were searched, and DFT also began from the lowest pose of a separate search over the whole face.", "eV": {"r²SCAN+rVV10": -10.3, "rev-vdW-DF2": -8.6, "RPBE": -5.56}, "agreement": "The slab's 2 methods with dispersion agree on the sign, and span 1.70 eV, or 17% of r²SCAN+rVV10's value. RPBE, without dispersion, has the same sign as r²SCAN+rVV10.", "zero_point_term_to_add_eV": {"r²SCAN+rVV10": -0.11}}, {"quantity": "reaction energy", "definition": "The energy of the surface after the step less that of the reactants apart. It's negative where the step releases energy.", "eV": {"r²SCAN+rVV10": -8.57, "rev-vdW-DF2": -7.08, "RPBE": -4.15}, "agreement": "The slab's 2 methods with dispersion agree on the sign, and span 1.49 eV, or 17% of r²SCAN+rVV10's value. RPBE, without dispersion, has the same sign as r²SCAN+rVV10.", "zero_point_term_to_add_eV": {"r²SCAN+rVV10": -0.14}}, {"quantity": "reaction energy to the lowest product found", "definition": "The same equation's energy, to the lowest product of a separate search over sites and conformers, which a learned potential proposed and DFT relaxed. No path to that product was calculated. This case's series take this value. Its route or site, before it relaxed: with only the ligand brought to a Ta atom bonded to ten Ta. In it C66 is bonded to O67, Ta55, Ta50, Ta54 and Ta51.", "eV": {"r²SCAN+rVV10": -9.79, "rev-vdW-DF2": -8.12, "RPBE": -5.14}, "agreement": "The slab's 2 methods with dispersion agree on the sign, and span 1.67 eV, or 17% of r²SCAN+rVV10's value. RPBE, without dispersion, has the same sign as r²SCAN+rVV10."}], "states": {"about": "All of these are r²SCAN+rVV10's, unless a key names another method. An atom's number is its place in the cell, and a bonded neighbour is any atom within about 1.3 times the sum of the covalent radii, which at a saddle can be a mere contact. Energies count from the surface before the step, with any arriving gas far away. Stiff vibrations are the harmonic ones above 1300 cm⁻¹, of the atoms around the reacting bonds alone. Where a molecule has no bound empty level, its LUMO is a state of its box. A d band's centre is taken from 10 eV below the Fermi level to 5 eV above. The dipole is the whole cell's, and is positive where its positive end is on top.", "in_order": [{"state": "the surface before the step", "is": "a minimum", "bonded_neighbours_Å": {"Ta50": "10 Ta at 2.78 to 3.30", "Ta61": "10 Ta at 2.78 to 3.30"}, "bader_charges_e": {"Ta50": -0.13, "Ta61": -0.13}, "work_function_eV": 4.98, "d_band_centres_from_the_fermi_level_eV": {"Ta50": 0.65, "Ta61": 0.65}, "dipole_e_Å": 0.04}, {"state": "the arriving gas", "is": "a molecule of WC₆O₆", "lengths_Å": {"W65–C66": 2.05}, "stiff_vibrations_per_cm": [2039, 2039, 2040, 2065, 2066, 2168], "bonded_neighbours_Å": {"W65": "C76 2.05, C68 2.05, C72 2.05, C70 2.05, C74 2.05, C66 2.05", "C66": "O67 1.14, W65 2.05"}, "bader_charges_e": {"W65": 1.63, "C66": 0.9}, "homo_lumo_gap_eV": {"r²SCAN+rVV10": 3.86}}, {"state": "the adsorbed complex", "is": "a minimum off the path, the lowest that was found with the gas whole, which may lie at another site", "energy_eV": -10.3, "lengths_Å": {"W65–C66": 2.3, "C72–Ta61": 2.11, "C66–Ta50": 2.11}, "stiff_vibrations_per_cm": [2020, 2063], "bonded_neighbours_Å": {"Ta50": "C66 2.11, C68 2.11, W65 2.76, 10 Ta at 2.78 to 3.54", "Ta61": "C72 2.11, C74 2.11, W65 2.76, 10 Ta at 2.78 to 3.54", "W65": "C76 2.00, C70 2.00, C68 2.30, C74 2.30, C72 2.30, C66 2.30, Ta61 2.76, Ta50 2.76, Ta62 3.16, Ta49 3.16", "C66": "O67 1.40, Ta50 2.11, Ta49 2.21, Ta54 2.32, W65 2.30", "C72": "O73 1.40, Ta61 2.11, Ta62 2.21, Ta57 2.33, W65 2.30"}, "bader_charges_e": {"Ta50": 0.8, "Ta61": 0.8, "W65": 1.44, "C66": -0.55, "C72": -0.55, "sum over the atoms from the gas": -6.12}, "work_function_eV": 5.11, "dipole_e_Å": -0.06, "other_bonds_since_the_reactants": "Ta49–W65, Ta49–C66, Ta49–O67, Ta49–C74, Ta49–O75, Ta50–C66, Ta50–C68, Ta51–C68 and 19 more formed"}, {"state": "the surface after the step", "is": "a minimum", "energy_eV": -8.57, "lengths_Å": {"W65–C66": 3.95, "W65–Ta50": 2.92, "C66–Ta61": 2.19}, "stiff_vibrations_per_cm": [2015, 2056], "bonded_neighbours_Å": {"Ta50": "C66 2.03, C68 2.21, C70 2.25, 10 Ta at 2.92 to 3.55, W65 2.92", "Ta61": "C66 2.19, O67 2.29, 10 Ta at 2.79 to 3.42", "W65": "C68 2.01, C76 2.02, C72 2.05, C74 2.07, C70 2.10, Ta50 2.92, Ta55 2.95, Ta51 2.97", "C66": "O67 1.32, Ta50 2.03, Ta61 2.19, Ta49 2.24"}, "bader_charges_e": {"Ta50": 1.24, "Ta61": 0.25, "W65": 1.56, "C66": -0.32, "sum over the atoms from the gas": -5.99}, "work_function_eV": 4.92, "dipole_e_Å": 0.07, "other_bonds_since_the_reactants": "Ta49–C66, Ta49–O67, Ta50–C66, Ta50–C68, Ta50–C70, Ta51–W65, Ta51–C68, Ta51–O69 and 16 more formed"}]}, "structures": {"about": "Positions in Å of the reacting groups and the atoms that hold them, with the vacuum along +z. The slab is periodic in its plane, so two bonded atoms may be printed a cell apart. The minima and saddles are r²SCAN+rVV10's.", "the surface before the step": "Ta49 3.80 5.38 12.88; Ta50 2.85 8.07 12.89; Ta51 1.90 10.76 12.88; Ta52 0.95 13.45 12.89; Ta54 5.71 8.07 12.88; Ta55 4.75 10.76 12.89; Ta56 3.80 13.45 12.88; Ta59 7.61 10.76 12.88; Ta61 0.95 5.38 12.89; Ta62 0.00 8.07 12.88; Ta63 -0.95 10.76 12.89", "the surface after the step": "Ta49 3.95 5.32 12.95; Ta50 2.97 8.09 13.25; Ta51 1.80 10.84 12.90; Ta52 0.86 13.48 12.87; Ta54 5.86 7.96 12.87; Ta55 4.68 10.83 13.03; Ta56 3.81 13.48 12.93; Ta59 7.56 10.73 12.98; Ta61 0.91 5.39 12.86; Ta62 0.02 8.08 12.96; Ta63 -1.08 10.81 12.93; W65 3.15 10.03 15.42; C66 2.38 6.37 14.15; O67 2.43 5.12 14.56; C68 1.56 9.29 14.46; O69 0.25 9.78 14.30; C70 4.67 9.06 14.36; O71 6.05 9.53 14.30; C72 1.81 10.99 16.63; O73 1.06 11.56 17.28; C74 4.02 9.54 17.24; O75 4.50 9.28 18.25; C76 3.25 11.76 14.40; O77 2.25 12.73 14.27"}, "run_times": ["search for the step's paths with the learned potential PET-MAD and D3(BJ), 2 runs (77 atoms): 3,699 to 5,343 s each on 16 vCPUs (AMD EPYC).", "first guesses at the step's saddles with the learned potential PET-MAD and D3(BJ), 2 runs (77 atoms): 266 to 360 s each on 16 vCPUs (AMD EPYC).", "searches for saddles and their ends with a learned potential, and not DFT, 6 runs (77 atoms): 32 to 1,418 s each on one shared H100.", "turning groups about their bonds, with no energies, 2 runs: 2 s each on 4 vCPUs (AMD EPYC).", "relaxations with a learned potential, and not DFT, 3 runs (77 atoms): 31 to 103 s each on one shared H100.", "checks of the proposed structures with the learned potential PET-MAD and D3(BJ), 3 runs (77 atoms): 22 to 173 s each on 8 vCPUs (AMD EPYC, Intel Xeon).", "r²SCAN+rVV10 relaxation in our DFT code, with the learned potential PET-MAD choosing the steps, 14 runs (64 to 77 atoms): 371 to 4,913 s each on 16 vCPUs (AMD EPYC, AMD EPYC 9755, Intel Xeon).", "r²SCAN+rVV10 single point in our DFT code, with a search for lower electronic states, 3 runs (64 to 77 atoms): 1,742 to 2,404 s each on 16 vCPUs (AMD EPYC, Intel Xeon).", "r²SCAN+rVV10 relaxation of a molecule in our DFT code, with the learned potential PET-MAD choosing the steps, 2 runs (13 atoms): 105 to 215 s each on 8 vCPUs (AMD EPYC).", "r²SCAN+rVV10 single point of a molecule in our DFT code, with a search for lower electronic states (13 atoms): 50 s on 8 vCPUs (AMD EPYC).", "r²SCAN+rVV10 search for saddles and their ends in our DFT code, with the learned potential PET-MAD choosing the steps, 2 runs (77 atoms): 54,018 to 54,103 s each on 16 vCPUs (AMD EPYC, Intel Xeon).", "a run of our DFT code that needed more memory, 12 runs (77 atoms): 950 to 2,833 s each on 16 vCPUs (AMD EPYC, AMD EPYC 9755, Intel Xeon, Intel Xeon 6975P-C).", "r²SCAN+rVV10 single point in our DFT code, with a search for lower electronic states, 11 runs (77 atoms): 1,329 to 2,270 s each on 32 vCPUs (AMD EPYC, AMD EPYC 9755, Intel Xeon).", "search for the lowest product with the learned potential PET-MAD and D3(BJ) (77 atoms): 174 s on 16 vCPUs (Intel Xeon).", "rev-vdW-DF2 single point in our DFT code, with a search for lower electronic states, 4 runs (64 to 77 atoms): 1,050 to 2,832 s each on 16 vCPUs (AMD EPYC, AMD EPYC 9755, Intel Xeon).", "RPBE single point in our DFT code, with a search for lower electronic states, 3 runs (64 to 77 atoms): 1,297 to 2,076 s each on 16 vCPUs (AMD EPYC, AMD EPYC 9755, Intel Xeon).", "rev-vdW-DF2 single point of a molecule in our DFT code, with a search for lower electronic states (13 atoms): 41 s on 8 vCPUs (AMD EPYC).", "RPBE single point of a molecule in our DFT code, with a search for lower electronic states (13 atoms): 24 s on 8 vCPUs (AMD EPYC).", "RPBE single point in our DFT code, with a search for lower electronic states (77 atoms): 501 s on 32 vCPUs (AMD EPYC).", "r²SCAN+rVV10 force constants by finite differences in our DFT code, 3 runs (64 to 77 atoms): 1,621 to 15,756 s each on 16 vCPUs (AMD EPYC 9755, Intel Xeon).", "r²SCAN+rVV10 force constants by finite differences in our DFT code (13 atoms): 570 s on 8 vCPUs (AMD EPYC)."]}